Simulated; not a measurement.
{"series": "on α-cristobalite SiO₂(101) with 4.9 single silanols per nm²: first TiCp(NMe₂)₃ binds at O–H and loses NMe₂ as HNMe₂; and in this step HY replaces the grafted group's NMe₂ with Y, releasing HNMe₂", "what_changes": "the molecule HY", "about": "These values are gathered from the members' own records, and the series may have further members that aren't given here. A pair of members is compared in the methods that have both. The methods disagree on it if two put it in opposite orders, each by more than any stated margin, and it's otherwise too close to tell if one is within that margin. Signs are counted likewise. A percentage is null where the mean size is within the margin. Agreement between methods doesn't show that they're right.", "quantities": [{"quantity": "the adsorption energy, in eV", "methods_and_checks": ["Plane-wave PAW DFT on slabs in VASP 6.6.1, with no zero-point terms. A learned potential proposed the structures, r²SCAN+rVV10 converged them, and any other method is a single point on those. This sort of step missed our check against measurements. Against 4 measured apparent activation energies, of silanes with silica's OH and of water with Al–CH₃, with zero-point terms added, r²SCAN+rVV10 was off by 0.27 eV on average (31% of their mean size), and too low in 2. On the same structures the error was 0.26 eV (30%) in HSE06-D3(BJ), 0.28 eV (33%) in rev-vdW-DF2, 0.48 eV (56%) in RPBE. Of 5 differences over 0.3 eV between those cases, r²SCAN+rVV10 had the right sign in 3, and was off by 0.45 eV (55%) on average. One reference was measured in supercritical CO₂, and one is our slope through two measured rates. No barrier of a metal precursor, or on a nitride, was checked. As a rough test of energies, one molecule's ligand exchanges in r²SCAN+rVV10 released this share of a whole cycle's measured heat, which includes the film's condensation: 72% for Al₂O₃. These checks, and any counts of repeated searches, are from calculations in our DFT code, another code. On our DFT code's structures for 81 cases, VASP's barriers and energies differed from that code's by a mean 0.016 eV in r²SCAN+rVV10 (1.4% of their mean size), by 0.009 eV or less in HSE06-D3(BJ) and RPBE (under 1%), and by 0.031 eV in rev-vdW-DF2 (3%). In the 38 quickest of 64 cases that were repeated whole, r²SCAN+rVV10's values differed by a median 0.013 eV (1%). But three of those searches ended with another path or site, and had values up to fourfold, or 1.5 eV, apart. RPBE has no dispersion term, so can put a state that dispersion binds, as it does a large adsorbed molecule, far too high. The methods' agreement is therefore also counted without it. A value “on a cluster” is a hybrid's on the slab, corrected to the named method on a cluster that is cut from it, and so isn't independent of that hybrid's."], "members": [{"member": "H₂O", "note": "Its own record lists a doubt.", "r²SCAN+rVV10": -0.8, "HSE06-D3(BJ)": -0.77, "rev-vdW-DF2": -0.72, "RPBE": -0.33, "ωB97M-V on a cluster": -0.76}, {"member": "NH₃", "note": "Its own record lists a doubt.", "r²SCAN+rVV10": -0.76, "HSE06-D3(BJ)": -0.75, "rev-vdW-DF2": -0.72, "RPBE": -0.34, "ωB97M-V on a cluster": -0.74}], "agreement": {"margin": 0.03, "all methods but RPBE and ωB97M-V on a cluster": {"on_each_member's_sign": {"agree": 2, "disagree": 0}, "on_each_pair's_order": {"agree": 0, "disagree": 0, "too_close_to_tell": 1}}, "all methods": {"on_each_member's_sign": {"agree": 2, "disagree": 0}, "on_each_pair's_order": {"agree": 0, "disagree": 0, "too_close_to_tell": 1}}, "HSE06-D3(BJ) against r²SCAN+rVV10": {"on_each_member's_sign": {"agree": 2, "disagree": 0}, "on_each_pair's_order": {"agree": 0, "disagree": 0, "too_close_to_tell": 1}, "mean_difference": 0.02, "mean_absolute_difference_as_percent_of_the_mean_size": 2.6, "mean_absolute_difference_in_changes_between_members_as_percent_of_their_mean_size": 50.0}, "rev-vdW-DF2 against r²SCAN+rVV10": {"on_each_member's_sign": {"agree": 2, "disagree": 0}, "on_each_pair's_order": {"agree": 0, "disagree": 0, "too_close_to_tell": 1}, "mean_difference": 0.06, "mean_absolute_difference_as_percent_of_the_mean_size": 7.7, "mean_absolute_difference_in_changes_between_members_as_percent_of_their_mean_size": 100.0}, "RPBE against r²SCAN+rVV10": {"on_each_member's_sign": {"agree": 2, "disagree": 0}, "on_each_pair's_order": {"agree": 0, "disagree": 0, "too_close_to_tell": 1}, "mean_difference": 0.445, "mean_absolute_difference_as_percent_of_the_mean_size": 57.1, "mean_absolute_difference_in_changes_between_members_as_percent_of_their_mean_size": 125.0}, "ωB97M-V on a cluster against r²SCAN+rVV10": {"on_each_member's_sign": {"agree": 2, "disagree": 0}, "on_each_pair's_order": {"agree": 0, "disagree": 0, "too_close_to_tell": 1}, "mean_difference": 0.03, "mean_absolute_difference_as_percent_of_the_mean_size": 3.8, "mean_absolute_difference_in_changes_between_members_as_percent_of_their_mean_size": 50.0}}}, {"quantity": "the reaction energy, in eV", "methods_and_checks": ["Plane-wave PAW DFT on slabs in VASP 6.6.1, with no zero-point terms. A learned potential proposed the structures, r²SCAN+rVV10 converged them, and any other method is a single point on those. This sort of step missed our check against measurements. Against 4 measured apparent activation energies, of silanes with silica's OH and of water with Al–CH₃, with zero-point terms added, r²SCAN+rVV10 was off by 0.27 eV on average (31% of their mean size), and too low in 2. On the same structures the error was 0.26 eV (30%) in HSE06-D3(BJ), 0.28 eV (33%) in rev-vdW-DF2, 0.48 eV (56%) in RPBE. Of 5 differences over 0.3 eV between those cases, r²SCAN+rVV10 had the right sign in 3, and was off by 0.45 eV (55%) on average. One reference was measured in supercritical CO₂, and one is our slope through two measured rates. No barrier of a metal precursor, or on a nitride, was checked. As a rough test of energies, one molecule's ligand exchanges in r²SCAN+rVV10 released this share of a whole cycle's measured heat, which includes the film's condensation: 72% for Al₂O₃. These checks, and any counts of repeated searches, are from calculations in our DFT code, another code. On our DFT code's structures for 81 cases, VASP's barriers and energies differed from that code's by a mean 0.016 eV in r²SCAN+rVV10 (1.4% of their mean size), by 0.009 eV or less in HSE06-D3(BJ) and RPBE (under 1%), and by 0.031 eV in rev-vdW-DF2 (3%). In the 38 quickest of 64 cases that were repeated whole, r²SCAN+rVV10's values differed by a median 0.013 eV (1%). But three of those searches ended with another path or site, and had values up to fourfold, or 1.5 eV, apart. RPBE has no dispersion term, so can put a state that dispersion binds, as it does a large adsorbed molecule, far too high. The methods' agreement is therefore also counted without it. A value “on a cluster” is a hybrid's on the slab, corrected to the named method on a cluster that is cut from it, and so isn't independent of that hybrid's."], "members": [{"member": "H₂O", "note": "Its own record lists a doubt.", "r²SCAN+rVV10": -0.56, "HSE06-D3(BJ)": -0.57, "rev-vdW-DF2": -0.52, "RPBE": -1.01, "ωB97M-V on a cluster": -0.55}, {"member": "NH₃", "note": "Its own record lists a doubt.", "r²SCAN+rVV10": -0.06, "HSE06-D3(BJ)": -0.11, "rev-vdW-DF2": -0.05, "RPBE": -0.46}], "agreement": {"margin": 0.03, "all methods but RPBE and ωB97M-V on a cluster": {"on_each_member's_sign": {"agree": 2, "disagree": 0}, "on_each_pair's_order": {"agree": 1, "disagree": 0}}, "all methods": {"on_each_member's_sign": {"agree": 2, "disagree": 0}, "on_each_pair's_order": {"agree": 1, "disagree": 0}}, "HSE06-D3(BJ) against r²SCAN+rVV10": {"on_each_member's_sign": {"agree": 2, "disagree": 0}, "on_each_pair's_order": {"agree": 1, "disagree": 0}, "mean_difference": -0.03, "mean_absolute_difference_as_percent_of_the_mean_size": 9.7, "mean_absolute_difference_in_changes_between_members_as_percent_of_their_mean_size": 8.0}, "rev-vdW-DF2 against r²SCAN+rVV10": {"on_each_member's_sign": {"agree": 2, "disagree": 0}, "on_each_pair's_order": {"agree": 1, "disagree": 0}, "mean_difference": 0.025, "mean_absolute_difference_as_percent_of_the_mean_size": 8.1, "mean_absolute_difference_in_changes_between_members_as_percent_of_their_mean_size": 6.0}, "RPBE against r²SCAN+rVV10": {"on_each_member's_sign": {"agree": 2, "disagree": 0}, "on_each_pair's_order": {"agree": 1, "disagree": 0}, "mean_difference": -0.425, "mean_absolute_difference_as_percent_of_the_mean_size": 137.1, "mean_absolute_difference_in_changes_between_members_as_percent_of_their_mean_size": 10.0}}}]}